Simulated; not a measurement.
{"formula": "MgIn2Se4", "space_group": "P-1", "property": "electric field gradients and quadrupole couplings", "method": {"name": "r²SCAN+rVV10", "program": "dft", "known_error": "In our tests on 74 crystals, 83 quadrupole couplings of various elements lay typically 10% from the measured ones, and within 25% four times in five, though small ones can be far off."}, "notes": ["The gradients are for atoms at rest. Vzz is the tensor's principal value of largest size. A coupling is the size of eQVzz/h, for the isotope's tabulated quadrupole moment Q (Stone, IAEA, INDC(NDS)-0833, 2021). A site's number counts its element's sites in the structure's order.", "Spin–orbit coupling is left out, which can move the gradients at and beside In. In our tests it moved some heavy elements' by next to nothing, and Bi's in Bi₂Se₃ by over half.", "The remaining notes are on the crystal's structure and ground state.", "The gap in r²SCAN+rVV10 is typically 20 to 30% too narrow, by our tests."], "caution": "Some of these results are doubtful; see the notes after them.", "values": {"sites": {"Mg1": {"Vzz_1e21_V_per_m2": -0.39, "asymmetry": 0.03, "isotope": "25Mg", "quadrupole_coupling_size_MHz": 1.88, "highest_NQR_line_MHz": 0.562}, "Mg2": {"Vzz_1e21_V_per_m2": 0.24, "asymmetry": 0.45, "isotope": "25Mg", "quadrupole_coupling_size_MHz": 1.14, "highest_NQR_line_MHz": 0.331}, "In1": {"Vzz_1e21_V_per_m2": 4.61, "asymmetry": 0.85, "Vzz_axis": "at 80° to its shortest bond (to Se)", "isotope": "115In", "quadrupole_coupling_size_MHz": 86.0, "highest_NQR_line_MHz": 13.5}, "In2": {"Vzz_1e21_V_per_m2": 2.2, "asymmetry": 0.62, "Vzz_axis": "at 73° to its shortest bond (to Se)", "isotope": "115In", "quadrupole_coupling_size_MHz": 41.0, "highest_NQR_line_MHz": 6.61}, "In3": {"Vzz_1e21_V_per_m2": 3.45, "asymmetry": 0.5, "Vzz_axis": "towards a neighbouring Se", "isotope": "115In", "quadrupole_coupling_size_MHz": 64.4, "highest_NQR_line_MHz": 10.5}, "In4": {"Vzz_1e21_V_per_m2": -4.72, "asymmetry": 0.94, "Vzz_axis": "along c (towards a neighbouring Se)", "isotope": "115In", "quadrupole_coupling_size_MHz": 88.0, "highest_NQR_line_MHz": 13.6}, "Se1": {"Vzz_1e21_V_per_m2": 20.3, "asymmetry": 0.67}, "Se2": {"Vzz_1e21_V_per_m2": -11.3, "asymmetry": 0.51}, "Se3": {"Vzz_1e21_V_per_m2": -20.4, "asymmetry": 0.43}, "Se4": {"Vzz_1e21_V_per_m2": -11.8, "asymmetry": 0.08}, "Se5": {"Vzz_1e21_V_per_m2": -20.1, "asymmetry": 0.43}, "Se6": {"Vzz_1e21_V_per_m2": -20.1, "asymmetry": 0.44}, "Se7": {"Vzz_1e21_V_per_m2": 20.9, "asymmetry": 0.68}, "Se8": {"Vzz_1e21_V_per_m2": 17.6, "asymmetry": 0.72}}}, "structure": {"cell": {"a": 7.057, "b": 8.151, "c": 13.489, "alpha": 81.2, "beta": 84.95, "gamma": 89.98}, "sites": [["Mg", "2i", 0.1322, 0.1986, 0.2014], ["Mg", "2i", 0.2491, 0.374, 0.499], ["In", "2i", 0.1393, 0.6992, 0.2029], ["In", "2i", 0.2393, 0.8762, 0.5002], ["In", "2i", 0.3706, 0.0465, 0.7993], ["In", "2i", 0.3702, 0.5559, 0.7954], ["Se", "2i", 0.0991, 0.6473, 0.395], ["Se", "2i", 0.1057, 0.1551, 0.3922], ["Se", "2i", 0.1842, 0.779, 0.8811], ["Se", "2i", 0.1861, 0.2811, 0.8799], ["Se", "2i", 0.3109, 0.9724, 0.1181], ["Se", "2i", 0.3127, 0.4677, 0.1198], ["Se", "2i", 0.3987, 0.598, 0.603], ["Se", "2i", 0.401, 0.1011, 0.6057]], "relaxed_in": "r²SCAN+rVV10", "starting_structure": "a calculated one from the Alexandria database"}, "ground_state": {"method": "r²SCAN+rVV10", "program": "dft", "energy_above_hull_meV_per_atom": 0, "magnetic_order": "none"}, "notes_on_the_results": {"notes": ["By Löwdin's projections, In1's p orbital along the axis of Vzz holds 0.50 electrons, and the two across it 0.54 each on average; In3's p orbital along the axis of Vzz holds 0.52 electrons, and the two across it 0.53 each on average; In4's p orbital along the axis of Vzz holds 0.55 electrons, and the two across it 0.52 each on average. These counts move charge from anions to cations, so they compare only between sites with like neighbours, and to about 0.03 electron. In our tests an imbalance of under 0.2 electron followed the gradient poorly.", "Where the asymmetry is near 1, Vzz's sign and axis say little."]}, "run_times": {"this_property": ["r²SCAN+rVV10 single point with electric field gradients (28 atoms, 60 k-points): 31 s on 16 vCPUs (AMD EPYC).", "r²SCAN+rVV10 single point (28 atoms, 60 k-points): 1.7 min on 16 vCPUs (Intel Xeon).", "Together these used 35 vCPU-minutes."]}}